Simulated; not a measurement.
{"material": "Tl(0001) on RhSi(001) (FeSi structure)", "family": "metal films on silicides and a germanide", "design": {"metal": "Tl(0001)", "substrate": "RhSi(001)"}, "interface": "Tl(0001) on RhSi(001) (FeSi structure)", "metal_structure": "hcp", "model": "A clean film on a clean face, at 0 K. It is strained to a common cell with at least six of its atoms to a layer, and never to a smaller one or a multiple of that, even where the two lattices match, so it usually meets the face at many different sites. The work of adhesion is the work to part them, or twice the metal's surface energy if that is less. The contact angle follows from it by the Young–Dupré equation.", "method": "r²SCAN+rVV10 with PAW at 450 eV, in the DFT code. The learned potential PET-MAD searched for the face's reconstruction and the film's placing, and DFT relaxed the lowest that it found, with the ceramic's lower half held and the film's outer layers rigid. There is no dipole correction. Each material's crystal and surface energy, and an insulator's band edges, were calculated once beforehand, and aren't among this design's timed runs.", "check_against_measurements": {"summary": "No measurement of wetting was found for these crystals, so the values are unchecked. On insulating oxides and halides, the same method's changes were 0.73 J/m² off, against 0.84 for predicting none.", "properties": {}}, "work_of_adhesion_J_per_m2": 0.94, "work_to_part_J_per_m2": 1.39, "work_to_part_before_sides_relax_J_per_m2": 1.56, "work_to_part_by_PET_MAD_J_per_m2": 1.22, "given_back_as_sides_relax_J_per_m2": {"film": 0.12, "ceramic": 0.05}, "contact_angle_degrees": 0, "metal_surface_energy_J_per_m2": 0.47, "ceramic_surface_energy_mean_of_both_faces_J_per_m2": 1.84, "first_layer_above_highest_ceramic_atom_angstrom": 2.31, "first_layer_to_nearest_ceramic_atom": {"Tl–Rh": {"least_angstrom": 2.72, "mean_angstrom": 2.98, "film_atoms": 12, "film_atoms_near_the_least": 8, "near_means_within_angstrom": 0.35}, "Tl–Si": {"least_angstrom": 2.87, "mean_angstrom": 3.1, "film_atoms": 12, "film_atoms_near_the_least": 9, "near_means_within_angstrom": 0.35}}, "in_the_top_angstrom_of_a_cell_of_the_bare_face": "2 Rh and 2 Si", "area_angstrom2": 131.0, "film_principal_strains": [0.053, -0.0167], "angle_as_laid_between_film_shortest_in_plane_bond_and_face_shortest_repeat_degrees": 0.0, "k_mesh": [3, 2, 1], "crystals": ["RhSi is indexed in P213, with a = 4.672 Å, as DFT relaxed it. It started from the Materials Project's entry mp-1483, which PET-MAD relaxed first."], "structure_relaxed_by_PET_MAD": {"cell_angstrom": [[4.672, 9.345, 0.0], [-9.345, 9.345, 0.0], [0.0, 0.0, 29.645]], "elements": ["Rh", "Rh", "Rh", "Rh", "Rh", "Rh", "Si", "Si", "Si", "Si", "Si", "Si", "Si", "Si", "Si", "Si", "Si", "Si", "Rh", "Rh", "Rh", "Rh", "Rh", "Rh", "Rh", "Rh", "Rh", "Rh", "Rh", "Rh", "Si", "Si", "Si", "Si", "Si", "Si", "Si", "Si", "Si", "Si", "Si", "Si", "Rh", "Rh", "Rh", "Rh", "Rh", "Rh", "Rh", "Rh", "Rh", "Rh", "Rh", "Rh", "Si", "Si", "Si", "Si", "Si", "Si", "Si", "Si", "Si", "Si", "Si", "Si", "Rh", "Rh", "Rh", "Rh", "Rh", "Rh", "Rh", "Rh", "Rh", "Rh", "Rh", "Rh", "Si", "Si", "Si", "Si", "Si", "Si", "Si", "Si", "Si", "Si", "Si", "Si", "Rh", "Rh", "Rh", "Rh", "Rh", "Rh", "Tl", "Tl", "Tl", "Tl", "Tl", "Tl", "Tl", "Tl", "Tl", "Tl", "Tl", "Tl", "Tl", "Tl", "Tl", "Tl", "Tl", "Tl", "Tl", "Tl", "Tl", "Tl", "Tl", "Tl", "Tl", "Tl", "Tl", "Tl", "Tl", "Tl", "Tl", "Tl", "Tl", "Tl", "Tl", "Tl", "Tl", "Tl", "Tl", "Tl", "Tl", "Tl", "Tl", "Tl", "Tl", "Tl", "Tl", "Tl"], "positions_angstrom": [[-3.872, 5.392, 5.5], [-3.872, 10.064, 5.5], [-3.872, 14.736, 5.5], [-8.545, 10.064, 5.5], [0.8, 5.392, 5.5], [0.8, 10.064, 5.5], [-3.092, 7.663, 5.532], [-3.092, 12.335, 5.532], [-3.092, 17.008, 5.532], [-7.764, 12.335, 5.532], [1.581, 7.663, 5.532], [1.581, 12.335, 5.532], [-1.546, 5.428, 6.176], [-1.546, 10.1, 6.176], [-1.546, 14.773, 6.176], [-6.218, 10.1, 6.176], [-6.218, 14.773, 6.176], [3.127, 10.1, 6.176], [-0.74, 7.736, 6.316], [-0.74, 12.408, 6.316], [-5.412, 7.736, 6.316], [-5.412, 12.408, 6.316], [-5.412, 17.081, 6.316], [-0.74, 3.064, 6.316], [-3.039, 8.623, 7.76], [-3.04, 13.295, 7.76], [-7.712, 8.623, 7.76], [1.633, 3.95, 7.76], [1.633, 8.623, 7.76], [-3.039, 3.95, 7.76], [-3.93, 6.275, 7.733], [-3.93, 10.948, 7.733], [-3.93, 15.62, 7.733], [0.742, 1.603, 7.733], [0.742, 6.275, 7.733], [0.742, 10.948, 7.733], [-0.737, 8.608, 8.598], [-0.737, 13.28, 8.598], [-5.41, 8.608, 8.598], [-5.41, 13.28, 8.598], [3.935, 8.608, 8.598], [-0.737, 3.935, 8.598], [-1.622, 6.295, 8.622], [-1.622, 10.967, 8.622], [-6.295, 6.295, 8.622], [-6.295, 10.967, 8.622], [3.05, 6.295, 8.622], [-1.622, 1.622, 8.622], [-3.961, 5.406, 10.058], [-3.964, 10.087, 10.063], [-3.963, 14.753, 10.06], [-8.635, 10.085, 10.061], [0.705, 5.406, 10.056], [0.706, 10.086, 10.061], [-3.069, 7.765, 10.075], [-3.073, 12.43, 10.093], [-7.746, 7.76, 10.086], [-7.746, 12.426, 10.083], [1.598, 7.758, 10.077], [-3.071, 3.081, 10.089], [-1.604, 5.423, 10.95], [-1.609, 10.111, 10.967], [-1.618, 14.774, 10.951], [-6.28, 10.112, 10.968], [-6.284, 14.77, 10.937], [3.066, 10.106, 10.961], [-0.714, 7.737, 10.935], [-0.716, 12.408, 10.948], [-5.383, 7.74, 10.929], [-5.386, 12.41, 10.952], [-5.383, 17.085, 10.927], [-0.713, 3.056, 10.95], [-3.071, 8.665, 12.388], [-3.064, 13.335, 12.398], [-7.734, 8.659, 12.381], [1.594, 3.992, 12.388], [1.612, 8.666, 12.377], [-3.071, 3.979, 12.39], [-3.901, 6.294, 12.439], [-3.912, 10.963, 12.534], [-3.908, 15.643, 12.528], [-8.587, 10.946, 12.527], [0.759, 6.3, 12.512], [0.758, 10.978, 12.519], [-0.715, 8.678, 13.162], [-0.728, 13.38, 13.178], [-5.395, 8.679, 13.175], [-5.41, 13.402, 13.165], [3.94, 8.655, 13.176], [-0.723, 4.037, 13.166], [-1.572, 6.327, 13.288], [-1.556, 10.989, 13.327], [-6.213, 6.332, 13.287], [-6.227, 10.998, 13.325], [3.108, 6.329, 13.262], [-1.55, 1.646, 13.328], [-4.595, 18.964, 15.742], [-2.824, 15.682, 15.737], [-0.798, 12.336, 15.886], [-8.086, 18.764, 15.396], [-6.183, 15.649, 15.976], [-4.099, 12.449, 15.527], [-2.517, 9.255, 15.529], [-9.662, 15.695, 15.799], [-3.133, 21.981, 15.38], [-1.263, 18.888, 15.884], [0.702, 15.569, 15.443], [-6.792, 21.954, 15.682], [-5.676, 20.301, 18.654], [-3.73, 17.163, 18.609], [-1.751, 14.041, 18.605], [-9.14, 20.233, 18.626], [-7.243, 17.218, 18.61], [-5.236, 14.016, 18.631], [-3.338, 10.926, 18.578], [-10.761, 17.211, 18.602], [-8.75, 14.01, 18.524], [-6.85, 10.993, 18.661], [-0.238, 17.135, 18.551], [-7.595, 23.436, 18.555], [-5.323, 18.292, 21.386], [-3.376, 15.177, 21.386], [-1.429, 12.062, 21.386], [-8.827, 18.292, 21.386], [-6.88, 15.177, 21.386], [-4.934, 12.062, 21.386], [-2.987, 8.947, 21.386], [-10.385, 15.177, 21.386], [-3.765, 21.407, 21.386], [-1.819, 18.292, 21.386], [0.128, 15.177, 21.386], [-7.27, 21.407, 21.386], [-5.453, 20.369, 24.145], [-3.506, 17.254, 24.145], [-1.559, 14.139, 24.145], [-8.957, 20.369, 24.145], [-7.01, 17.254, 24.145], [-5.063, 14.139, 24.145], [-3.116, 11.024, 24.145], [-10.514, 17.254, 24.145], [-8.568, 14.139, 24.145], [-6.621, 11.024, 24.145], [-0.002, 17.254, 24.145], [-7.4, 23.484, 24.145]]}, "structure_relaxed_by_DFT": {"cell_angstrom": [[4.672, 9.345, 0.0], [-9.345, 9.345, 0.0], [0.0, 0.0, 29.645]], "elements": ["Rh", "Rh", "Rh", "Rh", "Rh", "Rh", "Si", "Si", "Si", "Si", "Si", "Si", "Si", "Si", "Si", "Si", "Si", "Si", "Rh", "Rh", "Rh", "Rh", "Rh", "Rh", "Rh", "Rh", "Rh", "Rh", "Rh", "Rh", "Si", "Si", "Si", "Si", "Si", "Si", "Si", "Si", "Si", "Si", "Si", "Si", "Rh", "Rh", "Rh", "Rh", "Rh", "Rh", "Rh", "Rh", "Rh", "Rh", "Rh", "Rh", "Si", "Si", "Si", "Si", "Si", "Si", "Si", "Si", "Si", "Si", "Si", "Si", "Rh", "Rh", "Rh", "Rh", "Rh", "Rh", "Rh", "Rh", "Rh", "Rh", "Rh", "Rh", "Si", "Si", "Si", "Si", "Si", "Si", "Si", "Si", "Si", "Si", "Si", "Si", "Rh", "Rh", "Rh", "Rh", "Rh", "Rh", "Tl", "Tl", "Tl", "Tl", "Tl", "Tl", "Tl", "Tl", "Tl", "Tl", "Tl", "Tl", "Tl", "Tl", "Tl", "Tl", "Tl", "Tl", "Tl", "Tl", "Tl", "Tl", "Tl", "Tl", "Tl", "Tl", "Tl", "Tl", "Tl", "Tl", "Tl", "Tl", "Tl", "Tl", "Tl", "Tl", "Tl", "Tl", "Tl", "Tl", "Tl", "Tl", "Tl", "Tl", "Tl", "Tl", "Tl", "Tl"], "positions_angstrom": [[-3.872, 5.392, 5.5], [-3.872, 10.064, 5.5], [-3.872, 14.736, 5.5], [-8.545, 10.064, 5.5], [0.8, 5.392, 5.5], [0.8, 10.064, 5.5], [-3.092, 7.663, 5.532], [-3.092, 12.335, 5.532], [-3.092, 17.008, 5.532], [-7.764, 12.335, 5.532], [1.581, 7.663, 5.532], [1.581, 12.335, 5.532], [-1.546, 5.428, 6.176], [-1.546, 10.1, 6.176], [-1.546, 14.773, 6.176], [-6.218, 10.1, 6.176], [-6.218, 14.773, 6.176], [3.127, 10.1, 6.176], [-0.74, 7.736, 6.316], [-0.74, 12.408, 6.316], [-5.412, 7.736, 6.316], [-5.412, 12.408, 6.316], [-5.412, 17.081, 6.316], [-0.74, 3.064, 6.316], [-3.039, 8.623, 7.76], [-3.04, 13.295, 7.76], [-7.712, 8.623, 7.76], [1.633, 3.95, 7.76], [1.633, 8.623, 7.76], [-3.039, 3.95, 7.76], [-3.93, 6.275, 7.733], [-3.93, 10.948, 7.733], [-3.93, 15.62, 7.733], [0.742, 1.603, 7.733], [0.742, 6.275, 7.733], [0.742, 10.948, 7.733], [-0.737, 8.608, 8.598], [-0.737, 13.28, 8.598], [-5.41, 8.608, 8.598], [-5.41, 13.28, 8.598], [3.935, 8.608, 8.598], [-0.737, 3.935, 8.598], [-1.622, 6.295, 8.622], [-1.622, 10.967, 8.622], [-6.295, 6.295, 8.622], [-6.295, 10.967, 8.622], [3.05, 6.295, 8.622], [-1.622, 1.622, 8.622], [-3.961, 5.408, 10.06], [-3.962, 10.096, 10.066], [-3.959, 14.766, 10.066], [-8.631, 10.094, 10.066], [0.702, 5.415, 10.065], [0.704, 10.088, 10.068], [-3.069, 7.758, 10.087], [-3.073, 12.433, 10.104], [-7.741, 7.761, 10.097], [-7.743, 12.424, 10.1], [1.596, 7.751, 10.09], [-3.072, 3.076, 10.102], [-1.597, 5.429, 10.948], [-1.598, 10.112, 10.954], [-1.598, 14.78, 10.946], [-6.269, 10.117, 10.964], [-6.27, 14.782, 10.93], [3.079, 10.109, 10.953], [-0.718, 7.736, 10.94], [-0.718, 12.407, 10.949], [-5.376, 7.745, 10.924], [-5.386, 12.412, 10.954], [-5.384, 17.092, 10.924], [-0.71, 3.052, 10.96], [-3.041, 8.681, 12.358], [-3.043, 13.354, 12.37], [-7.711, 8.669, 12.36], [1.632, 4.015, 12.363], [1.637, 8.682, 12.35], [-3.041, 3.994, 12.368], [-3.878, 6.298, 12.445], [-3.901, 10.969, 12.494], [-3.891, 15.652, 12.498], [-8.565, 10.951, 12.507], [0.768, 6.305, 12.51], [0.772, 10.986, 12.504], [-0.696, 8.704, 13.172], [-0.715, 13.397, 13.175], [-5.376, 8.693, 13.169], [-5.393, 13.436, 13.178], [3.963, 8.675, 13.185], [-0.701, 4.052, 13.175], [-1.558, 6.351, 13.279], [-1.558, 11.013, 13.3], [-6.189, 6.356, 13.246], [-6.215, 11.023, 13.312], [3.115, 6.366, 13.229], [-1.545, 1.655, 13.305], [-4.644, 18.995, 15.805], [-2.949, 15.508, 15.614], [-0.776, 12.102, 15.856], [-7.972, 18.669, 15.351], [-6.227, 15.628, 15.947], [-4.081, 12.298, 15.458], [-2.662, 9.168, 15.408], [-9.649, 15.736, 15.757], [-3.164, 21.991, 15.339], [-1.4, 18.831, 15.846], [0.653, 15.524, 15.452], [-6.838, 21.97, 15.637], [-5.643, 20.412, 18.505], [-3.583, 17.19, 18.47], [-1.664, 14.024, 18.418], [-9.05, 20.236, 18.529], [-7.074, 17.309, 18.505], [-5.126, 14.026, 18.422], [-3.241, 10.932, 18.429], [-10.715, 17.292, 18.41], [-8.667, 14.137, 18.422], [-6.816, 11.088, 18.508], [-0.175, 17.107, 18.411], [-7.526, 23.491, 18.472], [-5.351, 18.311, 21.132], [-3.404, 15.196, 21.132], [-1.458, 12.081, 21.132], [-8.856, 18.311, 21.132], [-6.909, 15.196, 21.132], [-4.962, 12.081, 21.132], [-3.015, 8.966, 21.132], [-10.413, 15.196, 21.132], [-3.794, 21.426, 21.132], [-1.847, 18.311, 21.132], [0.1, 15.196, 21.132], [-7.298, 21.426, 21.132], [-5.481, 20.387, 23.891], [-3.534, 17.272, 23.891], [-1.588, 14.157, 23.891], [-8.986, 20.387, 23.891], [-7.039, 17.272, 23.891], [-5.092, 14.157, 23.891], [-3.145, 11.042, 23.891], [-10.543, 17.272, 23.891], [-8.596, 14.157, 23.891], [-6.649, 11.042, 23.891], [-0.03, 17.272, 23.891], [-7.428, 23.502, 23.891]]}, "work_of_adhesion_is_capped": "The calculated work to part is larger than the metal's own work of cohesion, so the work of adhesion is the latter. The work to part is the interface's, and a margin of under about 0.1 J/m² doesn't settle which would break first.", "run_times": ["search of a film's placings with PET-MAD (144 atoms): 75 s on 16 vCPUs (AMD EPYC).", "r²SCAN+rVV10 relaxation of a slab, 5 runs (48 to 144 atoms): 47 to 332 s each on 16 vCPUs (AMD EPYC, Intel Xeon)."]}